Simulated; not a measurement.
{"formula": "Ba3La2Ti2Nb2O15", "space_group": "P-3m1", "property": "Bader charges", "method": {"name": "r²SCAN, with Bader's analysis of the density", "program": "our DFT code", "known_error": "In our tests on over 100 crystals, our DFT code's and VASP's mean charges of an element differed by 0.01 e in the median, and by about 0.3 e at most, in perchlorates, where our DFT code's match a calculation with all the electrons."}, "notes": ["Sites are numbered by element in the order of the structure's list, and are given only where an element's atoms differ by 0.05 e or more.", "A Bader charge is not an oxidation state: in a salt it's usually smaller, and in an alloy it also counts how the atoms share the space.", "Our own script averages the atoms' charges, and gives any maximum of the density on a bond between two like atoms of a non-metal or metalloid to those atoms.", "The remaining notes are on the crystal's structure and ground state.", "The gap in r²SCAN is typically 20 to 30% too narrow, by our tests."], "structure": {"cell": {"a": 5.666, "c": 11.586}, "sites": [["Ba", "1a", 0, 0, 0], ["Ba", "2d", "1/3", "2/3", 0.4231], ["La", "2d", "1/3", "2/3", 0.7877], ["Ti", "2d", "1/3", "2/3", 0.0976], ["Nb", "2c", 0, 0, 0.3078], ["O", "3e", 0.5, 0, 0], ["O", "6i", 0.169, 0.831, 0.1927], ["O", "6i", 0.1706, 0.8294, 0.6197]], "relaxed_in": "r²SCAN", "starting_structure": "a calculated one from the Materials Project"}, "values": {"mean_charges_e": {"Ba": 1.6, "La": 2.2, "Ti": 2.34, "Nb": 2.79, "O": -1.3}, "charges_of_unlike_sites_e": {"O1": -1.32, "O2": -1.33, "O3": -1.25}, "mean_basin_volumes_Å3": {"Ba": 21.1, "La": 18.3, "Ti": 6.8, "Nb": 8.9, "O": 12.7}}, "ground_state": {"method": "r²SCAN", "program": "our DFT code", "energy_above_hull_meV_per_atom": 28, "magnetic_order": "none"}, "run_times": {"this_property": ["Our DFT code, r²SCAN single point with Bader charges (24 atoms, 196 k-points): 12 s on 16 vCPUs (AMD EPYC)."]}}